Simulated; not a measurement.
{"formula": "Mo6ZnSi", "space_group": "Pm-3", "property": "orbital make-up of the electronic states", "method": {"name": "r²SCAN, with Löwdin's projections of the states", "program": "our DFT code", "known_error": "In our tests on 61 crystals, our DFT code and VASP agreed within 0.05 eV on a centre and 1 point on a share nine times in ten, but another choice of orbitals often changes a share by 10 to 60% of itself, and typically moves a centre by 0.1 eV, or by 0.3 for an early metal's d and 0.7 for a metal's p."}, "notes": ["Our DFT code projects the states on free atoms' orbitals, made orthogonal by Löwdin's method, and our own script averages over energy, so counts and shares are approximate.", "A shell's centre is the mean energy of the middle 80% of its filled states, over all its element's atoms, and its marks are the means around their 10% and 90% points. Its count includes its share of the bonds, so a formally empty shell has one too.", "In our tests against measurement (in arXiv:1505.05245 and arXiv:2007.11150), r²SCAN put the d states of Zn and Cd 1.6 to 3.2 eV too high.", "Energies are from the Fermi level, and states are counted down to −17 eV. A shell may have gaps between its marks, so its centre is a mean and needn't be a level. Weight in a distant band can pull a mark far out, and the centre too.", "Densities of states are of both spins, and are converged to about 5%, except beside narrow peaks and in dips. Those at the Fermi level are averaged over about 0.1 eV, so beside a steep edge they take in its tail.", "The rest of the states lies in shells that aren't named, such as most elements' outer s, or in no orbital, as between the atoms. Most metals' empty p shells aren't projected on, so their neighbours' counts and shares take in part of that weight."], "values": {"filled_shells": {"Mo 4d": {"electrons_per_atom": 5.3, "centre_eV": -2.77, "lower_mark_eV": -5.2, "upper_mark_eV": -0.9}, "Zn 3d": {"electrons_per_atom": 9.9, "centre_eV": -7.31, "lower_mark_eV": -7.4, "upper_mark_eV": -6.8}, "Si 3p": {"electrons_per_atom": 2.8, "centre_eV": -4.21, "lower_mark_eV": -5.6, "upper_mark_eV": -1.4}}, "states_at_the_fermi_level_per_eV_per_atom": 0.4, "mean_states_per_eV_per_atom_in_ranges_from_the_fermi_level": {"−1.5 to 0 eV": 0.8, "−0.3 to 0 eV": 0.37, "0 to 0.3 eV": 0.46, "0 to 1.5 eV": 0.54}, "shares_at_the_fermi_level_percent": {"Mo 4d": 88, "Si 3p": 4, "Zn 3d": 1, "the rest": 8}, "states_at_the_fermi_level_per_eV_per_atom_of_its_element": {"Mo 4d": 0.47, "Zn 3d": 0.024, "Si 3p": 0.13}}, "structure": {"cell": {"a": 4.903}, "sites": [["Mo", "6f", 0.2514, 0, 0.5], ["Zn", "1a", 0, 0, 0], ["Si", "1b", 0.5, 0.5, 0.5]], "relaxed_in": "r²SCAN", "starting_structure": "a calculated one, made by putting other elements into a structure from the Materials Project or the Crystallography Open Database and relaxing it with the learned potential PET-OMat"}, "ground_state": {"method": "r²SCAN", "program": "our DFT code", "energy_above_hull_meV_per_atom": 3, "magnetic_order": "none"}, "notes_on_the_results": {"notes": ["Within 1.5 eV of the Fermi level the density of states, per eV and atom and averaged over about 0.1 eV, is highest (1.44) at −1.40 eV. It stays above half of that from −1.78 to −0.73 eV, which reaches beyond those 1.5 eV. Within 1.5 eV of the Fermi level it is lowest (0.35) at −0.25 eV."]}, "run_times": {"this_property": ["Our DFT code, r²SCAN single point with density of states (8 atoms, 7×7×7 k-mesh, 14×14×14 k-mesh for the density of states): 22 s on 4 vCPUs (AMD EPYC)."]}}